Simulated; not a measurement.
{"formula": "Nb2Ge", "space_group": "Pnma", "property": "Bader charges", "method": {"name": "r²SCAN, with Bader's analysis of the density", "program": "our DFT code", "known_error": "In our tests on over 100 crystals, our DFT code's and VASP's mean charges of an element differed by 0.01 e in the median, and by about 0.3 e at most, in perchlorates, where our DFT code's match a calculation with all the electrons."}, "notes": ["Sites are numbered by element in the order of the structure's list, and are given only where an element's atoms differ by 0.05 e or more.", "A Bader charge is not an oxidation state: in a salt it's usually smaller, and in an alloy it also counts how the atoms share the space.", "Our own script averages the atoms' charges, and gives any maximum of the density on a bond between two like atoms of a non-metal or metalloid to those atoms.", "Electrons between the atoms, as in an electride, count as an atom's unless the density has a maximum there."], "values": {"mean_charges_e": {"Nb": 0.67, "Ge": -1.35}, "charges_of_unlike_sites_e": {"Nb1": 0.8, "Nb2": 0.54}, "mean_basin_volumes_Å3": {"Nb": 16.2, "Ge": 19.0}}, "structure": {"cell": {"a": 6.821, "b": 3.545, "c": 8.497}, "sites": [["Nb", "4c", 0.0491, 0.25, 0.1714], ["Nb", "4c", 0.1369, 0.25, 0.5629], ["Ge", "4c", 0.2444, 0.25, 0.8605]], "relaxed_in": "r²SCAN", "starting_structure": "a calculated one from the Alexandria database"}, "ground_state": {"method": "r²SCAN", "program": "our DFT code", "energy_above_hull_meV_per_atom": 0, "magnetic_order": "none"}, "run_times": {"this_property": ["Our DFT code, r²SCAN single point with Bader charges (12 atoms, 400 k-points): 42 s on 4 vCPUs (AMD EPYC)."]}}